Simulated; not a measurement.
{"formula": "Ag3SbS4", "space_group": "I-42m", "property": "lattice thermal conductivity", "of": {"temperature_K": 600}, "method": {"name": "the phonons' Boltzmann equation with three-phonon, four-phonon and isotope scattering, and wave-like tunnelling between branches, on forces from r²SCAN", "program": "The DFT code, phono3py 4.13 and FourPhonon 1.3, with our own scripts for the force constants", "known_error": "In our tests near 300 K, some in PBEsol, crystals that were too anharmonic for this method or had imaginary modes came out at 0.3 to 4 times the measured value."}, "notes": ["The crystal is taken as perfectly ordered, and any mixing of its elements on one kind of site, as in a solid solution, would usually lower the conductivity, and greatly if their masses differ widely.", "An element's sites are numbered in the order in which the structure lists them.", "Wavevectors q are in the reciprocal axes of the conventional cell.", "The values leave out spin–orbit coupling.", "The remaining notes are on the crystal's structure and ground state.", "r²SCAN puts Cu's and Ag's filled d levels too high, so such a compound's gap is typically 0.6 to 1.1 eV too narrow, and can close."], "caution": "Some of these results are doubtful; see the notes after them.", "values": {"conductivity_W_per_m_K": null}, "structure": {"cell": {"a": 5.813, "c": 11.484}, "sites": [["Ag", "2a", 0, 0, 0], ["Ag", "4d", 0, 0.5, 0.25], ["Sb", "2b", 0, 0, 0.5], ["S", "8i", 0.2356, 0.2356, 0.3796]], "relaxed_in": "r²SCAN", "starting_structure": "a calculated one from the Open Quantum Materials Database"}, "ground_state": {"method": "r²SCAN", "program": "dft", "energy_above_hull_meV_per_atom": 14, "magnetic_order": "none"}, "notes_on_the_results": {"notes": ["The conductivity isn't settled, since in displacements as large as thermal motion's at 600 K the cubic forces are 36.4% of the harmonic ones, and we trust force constants of the lattice at rest only up to 30%. The fitted force constants give no imaginary phonon.", "Its phonons' widths are on average 36.7% of their frequencies, counting none as over 100%, where we trust this perturbation theory only up to 8%. Without four-phonon scattering, whose calculated rates are unsure once they are so high, the mean width would be 16.1%. The solution itself came to 0.29 W/(m K), as a mean over directions. That and the figures below may be far off, and count as no values. In our tests, crystals that were too anharmonic mostly came out at 0.4 to 0.9 times their measured conductivities, but CuI at 4 times. The force constants were fitted to the forces in 140 randomly displaced supercells, with Born charges found by perturbation theory with r²SCAN.", "By direction, the solution came to 0.29 W/(m K) in the plane of a and b, and 0.30 along c.", "The heat capacity is 1.68 MJ/(m³ K). In displacements as large as classical thermal motion's, the cubic forces are 36% of the harmonic ones. The strongest bonds set that figure, which says little of a loosely held atom. Over all the modes, most of which carry little heat, the phonons' widths are on average 36.7% of their frequencies, and would be 16.1% without four-phonon scattering. Four-phonon collisions make 58% of the scattering of those that carry the heat.", "Half of the heat is carried by phonons below 28 cm⁻¹, and nine tenths below 189, in a spectrum that reaches 361 and whose widest gap runs from 254 to 319. Half is carried by free paths of over 0.61 nm, in modes that hold 1.2% of the heat capacity. Half is carried by phonons that are faster than 1.2 km/s, and half by those that live longer than 0.41 ps. These medians follow whichever modes still carry the heat, so more scattering can raise them.", "By frequency, in steps of 25 cm⁻¹ from zero, the shares of the heat are 40, 25, 15, 4, 5, 0, 0, 3, 3 and 2%, with 3% above 250. By branch, counted from the lowest at each wavevector, the first 6 carry 17, 12, 6, 4, 20 and 5%, and the other 18 together 34%.", "These are the 8 modes with the largest shares of the heat on this mesh of 1,210 wavevectors, each with its number of equivalent wavevectors, its frequency, speed and lifetime, and their joint share: branch 5 at q = (0, 0, 1/5), ×2, 21 cm⁻¹, 3.5 km/s, 4.8 ps, 8.0%; branch 5 at q = (1/11, 0, 1/5), ×8, 28 cm⁻¹, 3.3 km/s, 0.92 ps, 4.4%; branch 1 at q = (1/11, 0, 1/5), ×8, 9 cm⁻¹, 1.1 km/s, 7.5 ps, 4.0%; branch 5 at q = (1/11, 1/11, 0), ×4, 28 cm⁻¹, 3.4 km/s, 1.6 ps, 3.8%; branch 1 at q = (0, 0, 1/5), ×2, 10 cm⁻¹, 1.6 km/s, 7.0 ps, 2.5%; branch 2 at q = (0, 0, 1/5), ×2, 10 cm⁻¹, 1.6 km/s, 7.0 ps, 2.5%; branch 1 at q = (1/11, 0, 0), ×4, 9 cm⁻¹, 1.4 km/s, 4.9 ps, 2.4%; branch 2 at q = (1/11, 0, 0), ×4, 9 cm⁻¹, 1.7 km/s, 2.5 ps, 1.7%. The modes nearest Γ also stand for the longer waves that the mesh misses, so their shares, and those of the lowest frequencies, depend on the mesh. The four-phonon rates are sampled at random, so the lifetime and share of a mode that is scattered mostly that way can be far off.", "It would be 37% higher without four-phonon scattering, the same with one isotope of each element, and the same by relaxation times, which treat every collision as resisting the flow. Tunnelling between modes gives 82% of it, or 0.24 W/(m K), which is left out of the shares of the heat above. Our own correction for the longest sound waves, which phono3py's mesh samples poorly, gives 2% of the conductivity. In grains of 100 nm, whose walls scatter every phonon, it is 0.29 W/(m K), or 100% as much. Of the heat in those grains, tunnelling aside, half is carried below 28 cm⁻¹ and nine tenths below 194, and the lowest three branches carry 36%. Tunnelling isn't calculated again for the mean values without four-phonon scattering, with one isotope of each element and in grains, but is held at 0.24 W/(m K).", "By the fitted force constants, the lowest optical mode at Γ is 17 cm⁻¹, moving the atoms mostly perpendicular to c, with 86% of its kinetic energy on Ag (44% on Ag2 and 42% on Ag1) and 13% on S; and the lowest mode of the waves that double the cell, at q = (1/2, 0, 1/2), is 21 cm⁻¹, with 85% of its kinetic energy on Ag (57% on Ag2 and 28% on Ag1) and 14% on S. Under 40 cm⁻¹ the fit can be off by tens of cm⁻¹, and can hide a weak instability.", "At 600 K its phonons are strongly damped. Heat then also shifts their frequencies, which is left out, and can change the value by a third or more.", "A separate calculation of its harmonic spectrum, by frozen waves, found no imaginary mode at its own wavevectors."]}, "run_times": {"this_property": ["Drawing of randomly displaced supercells: 1 s on 4 vCPUs (AMD EPYC).", "r²SCAN single point, 144 runs: from 10 s (24 atoms, 32 k-points) to 54 s (40 atoms, 60 k-points) on 16 vCPUs (AMD EPYC), summing to 51 min.", "r²SCAN DFPT permittivity and Born charges with their ground state (8 atoms, 200 k-points, further k-points of its own for the field's response): 26 s on 16 vCPUs (AMD EPYC).", "phono3py and FourPhonon, phonon Boltzmann transport with three-phonon scattering and randomly sampled four-phonon processes, after a fit of force constants to given forces (8 atoms, 1,210 three-phonon q-points): 3.0 min on 16 vCPUs (AMD EPYC).", "Together these used 15 vCPU-hours."]}}